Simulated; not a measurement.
{"formula": "ZnInAlO4", "space_group": "Cmcm", "property": "surface energy and band edges", "of": {"face": "(1 1 0)", "termination": "ZnAl, with O at 0.31 Å beneath it as cut"}, "method": {"name": "r²SCAN on a slab, with HSE06 for the band edges that are marked so", "program": "dft", "known_error": "In our tests on ten faces, ionisation energies were on average 0.4 eV off in HSE06 and 0.8 in r²SCAN, and up to 1.1 and 1.7 too low (MgO), and seven faces' affinities 0.3 and 0.4 eV off on average, and up to 0.9 and 1.2; the surface energy is untested."}, "notes": ["The cut breaks 6.0 Al–O (1.81 Å) and 6.0 Zn–O (2.08 Å) bonds per nm², for the two new faces together.", "The slab is bare and stoichiometric. A learned potential (PET-OMat) chose its cut and starting positions, from which r²SCAN relaxed it, with its middle held. A reconstruction may have been missed.", "The remaining notes are on the crystal's structure and ground state.", "The gap of an oxide of Zn, Cd, In or tetravalent Sn in r²SCAN is often half the real one."], "structure": {"cell": {"a": 5.771, "b": 8.797, "c": 6.348}, "sites": [["Zn", "4c", 0, 0.3353, 0.25], ["In", "4a", 0, 0, 0], ["Al", "4c", 0, 0.6494, 0.25], ["O", "8f", 0, 0.2409, 0.5213], ["O", "8g", 0.2355, 0.5143, 0.25]], "relaxed_in": "r²SCAN", "starting_structure": "a calculated one from the Alexandria database", "slab": {"atoms": 70, "thickness_A": 24.1, "surface_cell": {"a": 5.26, "b": 6.35, "gamma": 90.0}}}, "values": {"surface_energy_J_per_m2": 1.16, "ionisation_energy_eV": 6.3, "electron_affinity_eV": 4.07, "ionisation_energy_hse06_eV": 7.08, "electron_affinity_hse06_eV": 3.75, "gap_at_face_eV": 2.22, "tensile_surface_stress_averaged_over_directions_N_per_m": -0.4, "outer_atoms_move_out_from_slab_middle_A": {"Zn": -0.24, "Al": -0.38}}, "ground_state": {"method": "r²SCAN", "program": "dft", "energy_above_hull_meV_per_atom": 92, "magnetic_order": "none"}, "run_times": {"this_property": ["The learned potential PET-OMat, first guess at the structure, which DFT may not use (14 atoms): 8 s on 4 vCPUs (Intel Xeon).", "The learned potential PET-OMat, screening and relaxations of candidate slabs, 3 runs (at most 128 atoms): from 2.0 min (1 face) to 14 min (13 faces) on 16 vCPUs (AMD EPYC), summing to 18 min.", "r²SCAN relaxation in a fixed cell, 6 runs (cell with vacuum): from 15 s (42 atoms, 12 k-points, 6 steps) to 35 s (84 atoms, 8 k-points, 6 steps) on 16 vCPUs (AMD EPYC), summing to 2.1 min.", "r²SCAN single point, 6 runs (cell with vacuum): from 11 s (56 atoms, 6 k-points) to 60 s (84 atoms, 12 k-points) on 16 vCPUs, summing to 2.6 min.", "r²SCAN single point, 6 runs: from 9 s (14 atoms, 80 k-points) to 39 s (42 atoms, 16 k-points, cell with vacuum) on 4 vCPUs (AMD EPYC), summing to 1.8 min.", "r²SCAN single point with band energies, 3 runs (bands at 22 k-points, cell with vacuum): from 33 s (70 atoms, 16 k-points) to 42 s (84 atoms, 12 k-points) on 16 vCPUs (AMD EPYC), summing to 1.9 min.", "r²SCAN single point with band energies, 2 runs (14 atoms, bands at 1 k-point): 5 s (64 k-points) and 5 s (48 k-points) on 4 vCPUs (AMD EPYC).", "HSE06 single point (14 atoms, 64 k-points): 12 s on 16 vCPUs (AMD EPYC).", "HSE06 single point, 3 runs (6 k-points, cell with vacuum): from 2.5 min (42 atoms) to 6.3 min (56 atoms) on 16 vCPUs (AMD EPYC), summing to 12 min.", "Together these used 10 vCPU-hours.", "These runs were for 3 cuts of its faces together."]}}